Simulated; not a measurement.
{"formula": "ZrTa14Nb", "space_group": "Cmmm", "property": "relaxed structure and formation energy", "method": {"name": "r²SCAN", "program": "dft", "known_error": "On alloys and other crystals with few anions or none in our tests, it missed measured formation enthalpies by 0.05 eV per atom and volumes by 1.5% on average. Its competing phases and elements may have used any of our builds. Put on one zero, their energies agreed within 0.13 meV per atom in nine of ten, but about one magnetic run in fifty ended in another state."}, "notes": ["A learned potential took the relaxation's first steps, and DFT finished it. No distortion of lower symmetry was looked for, except any that an order of spins or orbitals brings, so the crystal may be unstable against one.", "The values with spin–orbit coupling rest on a further run, with no atom moved. All the others leave it out.", "The hull is built from a list of measured and predicted phases of these elements, in the same method. Most of those were relaxed by a learned potential and then loosely by DFT, which in a few left the potential's cell as it was.", "In our tests the cohesive energies of 22 transition metals missed by 0.4 eV per atom on average, and a compound carries its elements' errors in proportion.", "The states at the Fermi level are averaged over about 0.1 eV.", "A label such as Ta1 counts that element's sites, in the structure's order.", "The formation energy is relative to ω-Zr (lower in r²SCAN than its usual form), bcc Ta and bcc Nb.", "Our list of phases has no other structure of this formula, so none was compared."], "structure": {"cell": {"a": 6.631, "b": 9.396, "c": 9.388}, "sites": [["Zr", "2a", 0, 0, 0], ["Ta", "2c", 0.5, 0, 0.5], ["Ta", "2d", 0, 0, 0.5], ["Ta", "4e", 0.25, 0.25, 0], ["Ta", "4f", 0.25, 0.25, 0.5], ["Ta", "8n", 0, 0.2475, 0.2518], ["Ta", "8o", 0.2559, 0, 0.2548], ["Nb", "2b", 0.5, 0, 0]], "relaxed_in": "r²SCAN", "before_relaxation": {"source": "a calculated one from the Alexandria database", "space_group": "Cmmm", "cell": {"a": 6.67, "b": 9.439, "c": 9.433}, "sites": [["Zr", "2a", 0, 0, 0], ["Ta", "2c", 0.5, 0, 0.5], ["Ta", "2d", 0, 0, 0.5], ["Ta", "4e", 0.25, 0.25, 0], ["Ta", "4f", 0.25, 0.25, 0.5], ["Ta", "8n", 0, 0.2474, 0.2514], ["Ta", "8o", 0.2565, 0, 0.2547], ["Nb", "2b", 0.5, 0, 0]]}}, "values": {"formation_energy_eV_per_atom": 0.039, "energy_above_hull_meV_per_atom": 48, "cohesive_energy_eV_per_atom": 7.68, "band_gap_eV": 0.0, "states_at_fermi_level_per_eV_per_atom": 1.35, "unenhanced_sommerfeld_coefficient_mJ_per_K2_per_mol_of_atoms": 3.19, "density_g_per_cm3": 15.43, "volume_Å3_per_atom": 18.28, "magnetic_order": "none", "formation_energy_with_spin_orbit_eV_per_atom": 0.038, "band_gap_with_spin_orbit_eV": 0.0, "states_at_fermi_level_with_spin_orbit_per_eV_per_atom": 1.38, "dimensions_of_bonding": 3, "is_polar": false, "nearest_neighbours_Å": {"Ta–Ta": 2.81, "Ta–Nb": 2.88, "Zr–Ta": 2.88}, "neighbours": {"Zr": "12 Ta (4 at 2.88, 4 at 2.93 and 4 at 3.32 Å) and 2 Nb at 3.32 Å", "Ta1, Ta2 and Ta4": "14 Ta (8 at 2.81 to 2.88 and 6 at 3.29 to 3.33 Å)", "Ta3": "2 Zr at 2.88 Å, 2 Nb at 2.88 Å and 10 Ta (4 at 2.89, 2 at 3.32 and 4 at 3.35 Å)", "Ta5": "12 Ta (8 at 2.86 to 2.89 and 4 at 3.29 to 3.33 Å), 1 Zr at 3.32 Å and 1 Nb at 3.35 Å", "Ta6": "12 Ta (6 at 2.81 to 2.88 and 6 at 3.24 to 3.39 Å), 1 Nb at 2.89 Å and 1 Zr at 2.93 Å", "Nb": "12 Ta (4 at 2.88, 4 at 2.89 and 4 at 3.35 Å) and 2 Zr at 3.32 Å"}, "lowest_mixture_of_other_formulas": [{"formula": "Ta", "space_group": "P-42_1m", "share_of_atoms": 0.833, "formation_energy_eV_per_atom": -0.01, "lies_below_the_elements_reference": true, "structure_is_from": "the Materials Project"}, {"formula": "Ta2Nb3", "space_group": "C2/m", "share_of_atoms": 0.104, "formation_energy_eV_per_atom": -0.005, "structure_is_by_analogy": true}, {"formula": "Zr", "share_of_atoms": 0.062}], "energy_above_that_mixture_meV_per_atom": 48}, "notes_on_the_results": {"notes": ["No lower state came from starting with parallel or opposed spins."]}, "run_times": {"relaxation_and_ground_state": ["The learned potential PET-MAD, first guess at the structure, which DFT may not use (16 atoms): 14 s on 4 vCPUs (AMD EPYC).", "r²SCAN single point, 2 runs (16 atoms): 19 s (108 k-points, light settings) and 28 s (32 k-points, spin-polarised) on 4 vCPUs (Intel Xeon).", "r²SCAN single point, 19 runs (16 atoms): from 7 s to 35 s (both of those: 108 k-points, spin-polarised, light settings) on 16 vCPUs, summing to 5.8 min.", "r²SCAN relaxation (16 atoms, 144 k-points, 5 steps): 13 s on 16 vCPUs (AMD EPYC).", "r²SCAN single point with band energies (16 atoms, 144 k-points, bands at 140 k-points): 16 s on 16 vCPUs (AMD EPYC).", "r²SCAN single point with density of states (16 atoms, 75 k-points, 600-point k-mesh for the density of states): 20 s on 16 vCPUs (Intel Xeon).", "r²SCAN+SOC single point with density of states (16 atoms, 75 k-points, 600-point k-mesh for the density of states): 73 s on 16 vCPUs (Intel Xeon).", "Together these used 2.1 vCPU-hours."]}}